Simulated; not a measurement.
{"formula": "BiInSn2Te4", "space_group": "I-4m2", "property": "electric field gradients and quadrupole couplings", "method": {"name": "r²SCAN+rVV10", "program": "dft", "known_error": "In our tests on 74 crystals, 83 quadrupole couplings of various elements lay typically 10% from the measured ones, and within 25% four times in five, though small ones can be far off."}, "notes": ["The gradients are for atoms at rest. Vzz is the tensor's principal value of largest size. A coupling is the size of eQVzz/h, for the isotope's tabulated quadrupole moment Q (Stone, IAEA, INDC(NDS)-0833, 2021, and for Bi arXiv:2503.19488). A site's number counts its element's sites in the structure's order. The gradients are calculated with harder PAW data than usual, which can change the gradients at elements other than Bi by about a tenth.", "Spin–orbit coupling is left out, which can move the gradients at and beside Bi, In, Sn and Te. In our tests it moved some heavy elements' by next to nothing, and Bi's in Bi₂Se₃ by over half."], "caution": "Some of these results are doubtful; see the notes after them.", "values": {"sites": {"Bi": {"Vzz_1e21_V_per_m2": 13.9, "asymmetry": 0.0, "Vzz_axis": "along c (towards a neighbouring Te)", "isotope": "209Bi", "quadrupole_coupling_size_MHz": 142, "highest_NQR_line_MHz": 23.6}, "In": {"Vzz_1e21_V_per_m2": 1.66, "asymmetry": 0.0, "isotope": "115In", "quadrupole_coupling_size_MHz": 31.0, "highest_NQR_line_MHz": 5.17}, "Sn1": {"Vzz_1e21_V_per_m2": null}, "Sn2": {"Vzz_1e21_V_per_m2": -1.66, "asymmetry": 0.0}, "Te1": {"Vzz_1e21_V_per_m2": -9.25, "asymmetry": 0.84}, "Te2": {"Vzz_1e21_V_per_m2": 12.5, "asymmetry": 0.58}}}, "structure": {"cell": {"a": 6.342, "c": 12.64}, "sites": [["Bi", "2a", 0, 0, 0], ["In", "2c", 0, 0.5, 0.25], ["Sn", "2b", 0, 0, 0.5], ["Sn", "2d", 0, 0.5, 0.75], ["Te", "4e", 0, 0, 0.2499], ["Te", "4f", 0, 0.5, 0.5009]], "relaxed_in": "r²SCAN+rVV10", "starting_structure": "a calculated one from the Alexandria database"}, "ground_state": {"method": "r²SCAN+rVV10", "program": "dft", "energy_above_hull_meV_per_atom": 48, "magnetic_order": "none"}, "notes_on_the_results": {"notes": ["In 10²¹ V/m², Vzz comes out as −1.16 (asymmetry 0.00) at Sn1. That isn't given as a value, since it changes much with the k-points.", "By Löwdin's projections, Bi's p orbital along the axis of Vzz holds 0.89 electrons, and the two across it 0.94 each on average. These counts move charge from anions to cations, so they compare only between sites with like neighbours, and to about 0.03 electron. In our tests an imbalance of under 0.2 electron followed the gradient poorly.", "At In, Sn2, Te1 and Te2, a coarser mesh of k-points may change the gradient by up to a quarter, or by 0.04 × 10²¹ V/m² where it is small.", "Where the asymmetry is near 1, Vzz's sign and axis say little.", "The remaining notes are on the crystal's structure and ground state.", "Spin–orbit coupling takes the ground state's density of states at the Fermi level from 0.21 to 0.07 per eV per atom."]}, "run_times": {"this_property": ["r²SCAN+rVV10 single point with electric field gradients, 2 runs (8 atoms, 800 eV cutoff): 43 s (800 k-points) and 79 s (1,600 k-points) on 16 vCPUs (AMD EPYC).", "r²SCAN+rVV10 single point (8 atoms, 392 k-points): 39 s on 4 vCPUs (AMD EPYC).", "Together these used 35 vCPU-minutes."]}}